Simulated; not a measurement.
{"formula": "Ag3CrO4F", "space_group": "P-43m", "property": "lattice thermal conductivity", "of": {"temperature_K": 600}, "method": {"name": "the phonons' Boltzmann equation with three-phonon, four-phonon and isotope scattering, and wave-like tunnelling between branches, on forces from r²SCAN", "program": "The DFT code, phono3py 4.13 and FourPhonon 1.3, with our own scripts for the force constants", "known_error": "In our tests near 300 K, some in PBEsol, crystals that were too anharmonic for this method or had imaginary modes came out at 0.3 to 4 times the measured value."}, "notes": ["The crystal is taken as perfectly ordered, and any mixing of its elements on one kind of site, as in a solid solution, would usually lower the conductivity, and greatly if their masses differ widely.", "Wavevectors q are in the reciprocal axes of the conventional cell.", "The remaining notes are on the crystal's structure and ground state.", "The gap in r²SCAN is typically 20 to 30% too narrow, by our tests."], "caution": "Some of these results are doubtful; see the notes after them.", "values": {"conductivity_W_per_m_K": null}, "structure": {"cell": {"a": 5.033}, "sites": [["Ag", "3c", 0, 0.5, 0.5], ["Cr", "1a", 0, 0, 0], ["O", "4e", 0.1896, 0.1896, 0.1896], ["F", "1b", 0.5, 0.5, 0.5]], "relaxed_in": "r²SCAN", "starting_structure": "a calculated one, made by putting other elements into a structure from the Materials Project or the Crystallography Open Database and relaxing it with the learned potential PET-OMat"}, "ground_state": {"method": "r²SCAN", "program": "dft", "energy_above_hull_meV_per_atom": 12, "magnetic_order": "none"}, "notes_on_the_results": {"notes": ["The conductivity isn't settled, since at 600 K the calculated widths of its phonons are on average 77.7% of their frequencies, counting none as over 100%, and we trust this perturbation theory only up to 8%. Without four-phonon scattering, whose calculated rates are unsure once they are so high, the mean width would be 48.7%. The fitted force constants give no imaginary phonon.", "The solution itself came to 1.01 W/(m K), as a mean over directions. That and the figures below may be far off, and count as no values. In our tests, crystals that were too anharmonic mostly came out at 0.4 to 0.9 times their measured conductivities, but CuI at 4 times. The force constants were fitted to the forces in 72 randomly displaced supercells, with Born charges found by perturbation theory with r²SCAN.", "The heat capacity is 2.75 MJ/(m³ K). In displacements as large as classical thermal motion's, the cubic forces are 24% of the harmonic ones. The strongest bonds set that figure, which says little of a loosely held atom. Over all the modes, most of which carry little heat, the phonons' widths are on average 77.7% of their frequencies, and would be 48.7% without four-phonon scattering. Four-phonon collisions make 64% of the scattering of those that carry the heat.", "Half of the heat is carried by phonons below 65 cm⁻¹, and nine tenths below 334, in a spectrum that reaches 917 and whose widest gap runs from 385 to 844. Half is carried by free paths of over 0.07 nm, in modes that hold 9.2% of the heat capacity. Half is carried by phonons that are faster than 1.4 km/s, and half by those that live longer than 0.07 ps. These medians follow whichever modes still carry the heat, so more scattering can raise them.", "By frequency, in steps of 50 cm⁻¹ from zero, the shares of the heat are 39, 28, 16, 3, 4, 0, 4 and 3%, with 3% above 400. By branch, counted from the lowest at each wavevector, the first 6 carry 9, 16, 9, 4, 3 and 11%, and the other 21 together 47%.", "These are the 8 modes with the largest shares of the heat on this mesh of 1,331 wavevectors, each with its number of equivalent wavevectors, its frequency, speed and lifetime, and their joint share: branch 2 at q = (2/11, 2/11, 1/11), ×24, 20 cm⁻¹, 2.6 km/s, 0.18 ps, 2.0%; branch 2 at q = (2/11, 1/11, 0), ×24, 20 cm⁻¹, 2.0 km/s, 0.27 ps, 1.9%; branch 2 at q = (2/11, 1/11, 1/11), ×24, 17 cm⁻¹, 1.8 km/s, 0.31 ps, 1.7%; branch 6 at q = (1/11, 1/11, 1/11), ×8, 42 cm⁻¹, 3.6 km/s, 0.17 ps, 1.6%; branch 6 at q = (2/11, 1/11, 1/11), ×24, 55 cm⁻¹, 3.2 km/s, 0.08 ps, 1.5%; branch 3 at q = (1/11, 0, 0), ×6, 22 cm⁻¹, 3.6 km/s, 0.17 ps, 1.5%; branch 2 at q = (1/11, 1/11, 0), ×12, 16 cm⁻¹, 1.7 km/s, 0.40 ps, 1.4%; branch 2 at q = (3/11, 2/11, 1/11), ×48, 27 cm⁻¹, 1.8 km/s, 0.11 ps, 1.1%. The modes nearest Γ also stand for the longer waves that the mesh misses, so their shares, and those of the lowest frequencies, depend on the mesh. The four-phonon rates are sampled at random, so the lifetime and share of a mode that is scattered mostly that way can be far off.", "It would be 12% higher without four-phonon scattering, the same with one isotope of each element, and the same by relaxation times, which treat every collision as resisting the flow. Tunnelling between modes gives 96% of it, or 0.97 W/(m K), which is left out of the shares of the heat above. In grains of 100 nm, whose walls scatter every phonon, it is 1.01 W/(m K), or 100% as much. That includes 0.97 W/(m K) of tunnelling, which was calculated again with the walls' scattering added to the modes' widths. Of the heat in those grains, tunnelling aside, half is carried below 65 cm⁻¹ and nine tenths below 334, and the lowest three branches carry 34%. Tunnelling isn't calculated again for the mean values without four-phonon scattering and with one isotope of each element, but is held at 0.97 W/(m K).", "By the fitted force constants, the lowest optical mode at Γ is 34 cm⁻¹, with 87% of its kinetic energy on Ag and 13% on O; and the lowest mode of the waves that double the cell, at R, is 22 cm⁻¹, with 82% of its kinetic energy on Ag and 18% on O. Under 40 cm⁻¹ the fit can be off by tens of cm⁻¹, and can hide a weak instability. A mode can be low because its atoms are heavy, so these shares needn't show which atom is held most loosely.", "At 600 K its phonons are strongly damped. Heat then also shifts their frequencies, which is left out, and can change the value by a third or more.", "A separate calculation of its harmonic spectrum, by frozen waves, found no imaginary mode at its own wavevectors."]}, "run_times": {"this_property": ["Drawing of randomly displaced supercells: 1 s on 4 vCPUs (AMD EPYC).", "r²SCAN single point, 54 runs: from 8 s (45 atoms, 12 k-points) to 17 s (45 atoms, 24 k-points) on 16 vCPUs, summing to 10 min.", "r²SCAN single point, 22 runs: from 15 s (27 atoms, 18 k-points) to 32 s (36 atoms, 12 k-points) on 4 vCPUs (AMD EPYC), summing to 7.5 min.", "r²SCAN DFPT permittivity and Born charges with their ground state (9 atoms, 108 k-points, further k-points of its own for the field's response): 32 s on 4 vCPUs (AMD EPYC).", "phono3py and FourPhonon, phonon Boltzmann transport with three-phonon scattering and randomly sampled four-phonon processes, after a fit of force constants to given forces (9 atoms, 1,331 three-phonon q-points): 73 s on 16 vCPUs (AMD EPYC).", "Together these used 3.6 vCPU-hours."]}}